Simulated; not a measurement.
{"formula": "Ti6Ga2C", "space_group": "P-62m", "property": "orbital make-up of the electronic states", "method": {"name": "r²SCAN, with Löwdin's projections of the states", "program": "our DFT code", "known_error": "In our tests on 61 crystals, our DFT code and VASP agreed within 0.05 eV on a centre and 1 point on a share nine times in ten, but another choice of orbitals often changes a share by 10 to 60% of itself, and typically moves a centre by 0.1 eV, or by 0.3 for an early metal's d and 0.7 for a metal's p."}, "notes": ["Our DFT code projects the states on free atoms' orbitals, made orthogonal by Löwdin's method, and our own script averages over energy, so counts and shares are approximate.", "A shell's centre is the mean energy of the middle 80% of its filled states, over all its element's atoms, and its marks are the means around their 10% and 90% points. Its count includes its share of the bonds, so a formally empty shell has one too.", "Energies are from the Fermi level, and states are counted down to −17 eV. A shell may have gaps between its marks, so its centre is a mean and needn't be a level. Weight in a distant band can pull a mark far out, and the centre too.", "Densities of states are of both spins, and are converged to about 5%, except beside narrow peaks and in dips. Those at the Fermi level are averaged over about 0.1 eV, so beside a steep edge they take in its tail.", "The rest of the states lies in shells that aren't named, such as most elements' outer s, or in no orbital, as between the atoms. Most metals' empty p shells aren't projected on, so their neighbours' counts and shares take in part of that weight."], "caution": "The crystal's structure or ground state is in some doubt; see the notes after the results.", "structure": {"cell": {"a": 6.937, "c": 3.188}, "sites": [["Ti", "3f", 0.2319, 0, 0], ["Ti", "3g", 0.6109, 0, 0.5], ["Ga", "2c", "1/3", "2/3", 0], ["C", "1b", 0, 0, 0.5]], "relaxed_in": "r²SCAN", "starting_structure": "a calculated one from the Alexandria database"}, "values": {"filled_shells": {"Ti 3d": {"electrons_per_atom": 2.9, "centre_eV": -1.41, "lower_mark_eV": -4.4, "upper_mark_eV": -0.3}, "Ga 4s": {"electrons_per_atom": 1.2, "centre_eV": -6.68, "lower_mark_eV": -8.2, "upper_mark_eV": -3.5}, "Ga 4p": {"electrons_per_atom": 2.6, "centre_eV": -2.31, "lower_mark_eV": -5.0, "upper_mark_eV": -0.8}, "C 2p": {"electrons_per_atom": 3.5, "centre_eV": -3.6, "lower_mark_eV": -4.6, "upper_mark_eV": -2.0}}, "states_at_the_fermi_level_per_eV_per_atom": 0.54, "mean_states_per_eV_per_atom_in_ranges_from_the_fermi_level": {"−1.5 to 0 eV": 1.0, "−0.3 to 0 eV": 0.52, "0 to 0.3 eV": 0.67, "0 to 1.5 eV": 0.84}, "shares_at_the_fermi_level_percent": {"Ti 3d": 89, "Ga 4p": 6, "C 2p": 1, "the rest": 4}, "states_at_the_fermi_level_per_eV_per_atom_of_its_element": {"Ti 3d": 0.72, "Ga 4s": 0.008, "Ga 4p": 0.14, "C 2p": 0.027}}, "ground_state": {"method": "r²SCAN", "program": "our DFT code", "energy_above_hull_meV_per_atom": 79, "magnetic_order": "antiferromagnetic", "kind_of_order_is_decided_in_this_method": false}, "notes_on_the_results": {"notes": ["Within 1.5 eV of the Fermi level the density of states, per eV and atom and averaged over about 0.1 eV, is highest (1.66) at −0.60 eV. It stays above half of that from −1.13 to −0.28 eV. Within 1.5 eV of the Fermi level it is lowest (0.33) at the upper end of that range.", "The remaining notes are on the crystal's structure and ground state.", "The magnetic order is undecided, since the lowest states are too close to rank with confidence. Only some starts reach its moments, and DFT often gives such a metal moments that the real one lacks, so this one's may not be real."]}, "run_times": {"this_property": ["Our DFT code, r²SCAN single point with density of states (18 atoms, 6×6×6 k-mesh, 11×11×11 k-mesh for the density of states, spin-polarised): 4.5 min on 16 vCPUs (Intel Xeon)."]}}